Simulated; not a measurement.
{"formula": "VIr7", "space_group": "Fm-3m", "property": "plasma frequency and Fermi velocity", "method": {"name": "r²SCAN", "program": "The DFT code and BoltzTraP2 26.3.1", "known_error": "In our tests on 28 metals, its plasma frequencies missed the measured ones by 13% in the median and were mostly too high, most of all in the magnets Fe and FeSn, at 1.7 and 2.6 times the measured."}, "notes": ["BoltzTraP2 interpolated the bands from 413 irreducible k-points. The sums over the Fermi surface are at 300 K, without spin–orbit coupling. The plasma frequency is Drude's, unscreened. All electrons are taken to have one mean free path λ, which isn't calculated. Correlations that make electrons heavier are left out.", "These are the figures of the magnetic order that is given, and can change much with that order."], "caution": "The crystal's structure or ground state is in some doubt; see the notes after the results.", "structure": {"cell": {"a": 7.659}, "sites": [["V", "4a", 0, 0, 0], ["Ir", "4b", 0.5, 0.5, 0.5], ["Ir", "24d", 0, 0.25, 0.25]], "relaxed_in": "r²SCAN", "starting_structure": "a calculated one from the Alexandria database"}, "values": {"plasma_frequency_eV": 7.44, "rms_fermi_velocity_1e5_m_per_s": 6.68, "resistivity_times_mean_free_path_1e-16_ohm_m2": 6.59, "spin_polarisation_of_current_percent": 3}, "ground_state": {"method": "r²SCAN", "program": "dft", "energy_above_hull_meV_per_atom": 18, "magnetic_order": "ferromagnetic"}, "notes_on_the_results": {"notes": ["The mean plasma frequency is 5.34 eV for the majority spin and 5.17 eV for the minority spin, which add in squares. In these sums the two spins have 0.38 and 0.28 states per eV and atom, with root-mean-square velocities of 6.31 and 7.14 × 10⁵ m/s. With one relaxation time, the current's spin polarisation is 3%, in favour of the majority spin.", "The remaining notes are on the crystal's structure and ground state.", "DFT often gives a metal weak moments that the real one lacks, so this one's may not be real."]}, "run_times": {"this_property": ["r²SCAN single point with band energies (8 atoms, 1,024 k-points, bands at 35 k-points, spin-polarised): 17 s on 4 vCPUs (AMD EPYC).", "r²SCAN single point with band energies, 6 runs (8 atoms, 1,024 k-points, spin-polarised): from 9 s (bands at 72 k-points) to 20 s (bands at 320 k-points) on 16 vCPUs (AMD EPYC), summing to 97 s.", "BoltzTraP2, band interpolation and Boltzmann transport, 4 runs (8 atoms): from 44 s (24 bands, 35 irreducible k-points) to 67 s (25 bands, 165 irreducible k-points) on 4 vCPUs (AMD EPYC), summing to 3.5 min.", "Together these used 41 vCPU-minutes."]}}